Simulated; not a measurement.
{"formula": "CsRb2TlBi2", "space_group": "Ibam", "property": "electric field gradients and quadrupole couplings", "method": {"name": "r²SCAN+rVV10", "program": "dft", "known_error": "In our tests on 74 crystals, 83 quadrupole couplings of various elements lay typically 10% from the measured ones, and within 25% four times in five, though small ones can be far off."}, "notes": ["The gradients are for atoms at rest. Vzz is the tensor's principal value of largest size. A coupling is the size of eQVzz/h, for the isotope's tabulated quadrupole moment Q (Stone, IAEA, INDC(NDS)-0833, 2021, and for Bi arXiv:2503.19488). The gradients are calculated with harder PAW data than usual, which can change the gradients at elements other than Bi by about a tenth.", "Spin–orbit coupling is left out, which can move the gradients at and beside Tl and Bi. In our tests it moved some heavy elements' by next to nothing, and Bi's in Bi₂Se₃ by over half.", "The remaining notes are on the crystal's structure and ground state.", "Without spin–orbit coupling, the gap in r²SCAN+rVV10 of a compound of Pb, Bi or Po can be far wider than the real one, as it is in PbTe and Bi₂Te₃.", "With spin–orbit coupling a gap in r²SCAN+rVV10 is usually too narrow, so it needn't be nearer the real one than the gap without."], "caution": "Some of these results are doubtful; see the notes after them.", "structure": {"cell": {"a": 9.433, "b": 15.381, "c": 7.889}, "sites": [["Cs", "4a", 0, 0, 0.25], ["Rb", "8j", 0.1849, 0.3296, 0], ["Tl", "4b", 0.5, 0, 0.25], ["Bi", "8j", 0.1864, 0.6009, 0]], "relaxed_in": "r²SCAN+rVV10", "starting_structure": "a calculated one from the Alexandria database"}, "values": {"sites": {"Cs": {"Vzz_1e21_V_per_m2": -11.2, "asymmetry": 0.18, "isotope": "133Cs", "quadrupole_coupling_size_MHz": 0.93, "highest_NQR_line_MHz": 0.199}, "Rb": {"Vzz_1e21_V_per_m2": -4.78, "asymmetry": 0.38, "isotope": "87Rb", "quadrupole_coupling_size_MHz": 15.4, "highest_NQR_line_MHz": 7.9}, "Tl": {"Vzz_1e21_V_per_m2": 1.79, "asymmetry": 0.87}, "Bi": {"Vzz_1e21_V_per_m2": -70.5, "asymmetry": 0.3, "Vzz_axis": "at 88° to its shortest bond (to Tl)", "isotope": "209Bi", "quadrupole_coupling_size_MHz": 719, "highest_NQR_line_MHz": 119}}}, "ground_state": {"method": "r²SCAN+rVV10", "program": "dft", "energy_above_hull_meV_per_atom": 47, "magnetic_order": "none"}, "notes_on_the_results": {"notes": ["By Löwdin's projections, Bi's p orbital along the axis of Vzz holds 1.56 electrons, and the two across it 1.17 each on average. These counts move charge from anions to cations, so they compare only between sites with like neighbours, and to about 0.03 electron. In our tests such counts followed large changes of a gradient, but not always those of about 10%.", "Where the asymmetry is near 1, Vzz's sign and axis say little.", "The remaining notes are on the crystal's structure and ground state.", "Spin–orbit coupling takes the ground state's density of states at the Fermi level from 0.00 to 0.06 per eV per atom."]}, "run_times": {"this_property": ["r²SCAN+rVV10 single point with electric field gradients (12 atoms, 72 k-points, 800 eV cutoff): 3.2 min on 4 vCPUs (Intel Xeon).", "r²SCAN+rVV10 single point (12 atoms, 72 k-points): 53 s on 4 vCPUs (Intel Xeon).", "Together these used 16 vCPU-minutes."]}}